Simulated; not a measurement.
{"formula": "KNaZnS2", "space_group": "C2/c", "property": "spin–orbit splittings at the band edges", "method": {"name": "r²SCAN with spin–orbit coupling", "program": "dft", "known_error": "In our tests on 11 semiconductors with no atom heavier than tellurium, r²SCAN's split-off energies were typically 5% under the measured ones (in Carrier and Wei, arXiv:cond-mat/0403409), while its gaps are usually too narrow, and its spin splittings have had only one test against measurement (Sakano et al., arXiv:1205.3005)."}, "notes": ["The bands, and so the gap, were made self-consistent with spin–orbit coupling, with no atom moved.", "The crystal has an inversion, which with time reversal keeps every level twofold, so no band's spins are split.", "The remaining notes are on the crystal's structure and ground state.", "The gap in r²SCAN+rVV10 is typically 20 to 30% too narrow, by our tests."], "structure": {"cell": {"a": 8.36, "b": 11.111, "c": 6.434, "beta": 126.46}, "sites": [["K", "4e", 0, 0.1231, 0.25], ["Na", "4e", 0, 0.7664, 0.25], ["Zn", "4e", 0, 0.4946, 0.25], ["S", "8f", 0.1883, 0.3923, 0.1469]], "relaxed_in": "r²SCAN+rVV10", "starting_structure": "a calculated one, made by putting other elements into a structure from the Materials Project or the Crystallography Open Database and relaxing it with the learned potential PET-OMat"}, "values": {"r²SCAN_gap_without_the_coupling_eV": 2.99, "r²SCAN_gap_with_the_coupling_eV": 2.98, "valence_top_at": "Γ", "conduction_bottom_at": "Γ", "valence_spin_splitting_meV": 0, "valence_spin_splitting_coefficient_α_eV_Å": 0, "conduction_spin_splitting_meV": 0, "conduction_spin_splitting_coefficient_α_eV_Å": 0}, "ground_state": {"method": "r²SCAN+rVV10", "program": "dft", "energy_above_hull_meV_per_atom": 31, "magnetic_order": "none"}, "notes_on_the_results": {"notes": ["Without the coupling, neither edge is a threefold level that lies clear of the other bands, so no split-off energy is given."]}, "run_times": {"this_property": ["r²SCAN single point, 2 runs (10 atoms): 5 s (36 k-points) and 9 s (168 k-points) on 4 vCPUs (AMD EPYC).", "r²SCAN single point with band energies (10 atoms, 36 k-points, bands at 92 k-points): 9 s on 16 vCPUs (Intel Xeon).", "r²SCAN single point with band energies (10 atoms, 36 k-points, bands at 5 k-points): 5 s on 4 vCPUs (AMD EPYC).", "r²SCAN+SOC single point with band energies (10 atoms, 36 k-points, with a search for the band edges over many further k-points): 15 s on 16 vCPUs (Intel Xeon).", "Together these used 7.7 vCPU-minutes."]}}